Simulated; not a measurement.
{"formula": "Ca3Ga4Ge2", "space_group": "P-62m", "property": "Bader charges", "method": {"name": "r²SCAN, with Bader's analysis of the density", "program": "our DFT code", "known_error": "In our tests on over 100 crystals, our DFT code's and VASP's mean charges of an element differed by 0.01 e in the median, and by about 0.3 e at most, in perchlorates, where our DFT code's match a calculation with all the electrons."}, "notes": ["Sites are numbered by element in the order of the structure's list, and are given only where an element's atoms differ by 0.05 e or more.", "A Bader charge is not an oxidation state: in a salt it's usually smaller, and in an alloy it also counts how the atoms share the space.", "Our own script averages the atoms' charges, and gives any maximum of the density on a bond between two like atoms of a non-metal or metalloid to those atoms.", "Electrons between the atoms, as in an electride, count as an atom's unless the density has a maximum there."], "structure": {"cell": {"a": 7.123, "c": 4.348}, "sites": [["Ca", "3f", 0.4128, 0, 0], ["Ga", "1a", 0, 0, 0], ["Ga", "3g", 0.7509, 0, 0.5], ["Ge", "2d", "1/3", "2/3", 0.5]], "relaxed_in": "r²SCAN", "starting_structure": "a calculated one from the Alexandria database"}, "values": {"mean_charges_e": {"Ca": 1.35, "Ga": -0.34, "Ge": -1.34}, "charges_of_unlike_sites_e": {"Ga1": -0.58, "Ga2": -0.26}, "mean_basin_volumes_Å3": {"Ca": 14.0, "Ga": 22.4, "Ge": 29.8}}, "ground_state": {"method": "r²SCAN", "program": "our DFT code", "energy_above_hull_meV_per_atom": 76, "magnetic_order": "none"}, "notes_on_the_results": {"notes": ["The remaining notes are on the crystal's structure and ground state.", "Another structure of this formula, one from Alexandria in space group C2/m, lies 72 meV per atom below the crystal."]}, "run_times": {"this_property": ["Our DFT code, r²SCAN single point with Bader charges (9 atoms, 588 k-points): 19 s on 4 vCPUs (AMD EPYC)."]}}